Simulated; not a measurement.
{"formula": "ZrMnPd6", "space_group": "P4/mmm", "property": "magnetic moments under pressure", "method": {"name": "r²SCAN, from cells of slightly less and more volume with the shape and atoms relaxed, at 0 K", "program": "dft", "known_error": "In our tests of r²SCAN on three strongly magnetic metals, the net moment's fall with pressure was within 12% of the measured one in two of them, but three times too small in YFe₂, and in 29 crystals whose d ln m/d ln V was 1 or more, another meta-GGA found no magnetic order in half, and typically differed by a factor of two in the rest."}, "notes": ["The remaining notes are on the crystal's structure and ground state.", "r²SCAN can give a metal moments that are too large, or that the real one lacks, and can choose the wrong order."], "caution": "The crystal's structure or ground state is in some doubt; see the notes after the results.", "values": {"log_moment_slope_with_log_volume": 0.16, "hydrostatic_bulk_modulus_GPa": 169}, "structure": {"cell": {"a": 3.959, "c": 7.894}, "sites": [["Zr", "1a", 0, 0, 0], ["Mn", "1b", 0, 0, 0.5], ["Pd", "1c", 0.5, 0.5, 0], ["Pd", "1d", 0.5, 0.5, 0.5], ["Pd", "4i", 0, 0.5, 0.2525]], "relaxed_in": "r²SCAN", "starting_structure": "a calculated one from the Alexandria database"}, "ground_state": {"method": "r²SCAN", "program": "dft", "energy_above_hull_meV_per_atom": 1, "magnetic_order": "antiferromagnetic", "kind_of_order_is_decided_in_this_method": false}, "notes_on_the_results": {"notes": ["With 2% less and more volume (steps of 0.02 in ln V), and the shape and atoms relaxed, in the same magnetic order, the pressure changes by +3.56 and −3.21 GPa, which is a bulk modulus of 169 GPa. Each 1% of volume changes a by 0.34% and c by 0.33%.", "The integral of the spin density's size, which is 0.63 μB per atom, changes by −0.33% when squeezed and by +0.31% when stretched, so d ln m/d ln V is 0.16.", "The remaining notes are on the crystal's structure and ground state.", "The magnetic order is undecided, since the lowest states are too close to rank with confidence."]}, "run_times": {"this_property": ["r²SCAN relaxation in a fixed cell, 5 runs (16 atoms, 392 k-points, spin-polarised): from 37 s (1 step) to 52 s (3 steps) on 16 vCPUs (AMD EPYC), summing to 3.8 min."]}}